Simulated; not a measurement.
{"formula": "AgAsS2O8", "space_group": "R-3", "property": "effective masses", "method": {"name": "r²SCAN without spin–orbit coupling or phonons, as the bare bands' conductivity masses, averaged over each edge's carriers at 300 K", "program": "The DFT code and BoltzTraP2 26.3.1", "known_error": "In our tests against HSE06 with spin–orbit coupling, r²SCAN's mean masses were 8% off for the electrons of 12 semiconductors and 13% off for the holes of nine, which were mostly too light."}, "notes": ["A carrier's mass is the harmonic mean over directions.", "The distance to the next band is the least at one k-point, among the states within 0.1 eV of the edge.", "Coordinates of k are in the reciprocal axes of the conventional cell.", "The remaining notes are on the crystal's structure and ground state.", "r²SCAN puts Cu's and Ag's filled d levels too high, so such a compound's gap is typically 0.8 to 1.5 eV too narrow, and can close."], "structure": {"cell": {"a": 4.82, "c": 21.869}, "sites": [["Ag", "3a", 0, 0, 0], ["As", "3b", 0, 0, 0.5], ["S", "6c", 0, 0, 0.2491], ["O", "6c", 0, 0, 0.3154], ["O", "18f", 0.002, 0.2925, 0.2255]], "relaxed_in": "r²SCAN", "starting_structure": "a calculated one from the Alexandria database"}, "values": {"electron_mass_mₑ": 0.82, "electron_masses_by_direction_mₑ": {"in the ab plane": 0.73, "along c": 1.1}, "electron_density_of_states_mass_mₑ": 0.79, "effective_density_of_conduction_states_at_300_K_per_cm3": 1.7e+19, "conduction_bottom_at": "zone-boundary point k = (0, 0, 1.5)", "distance_to_the_next_conduction_band_eV": 0.53, "hole_mass_mₑ": 2.9, "hole_masses_by_direction_mₑ": {"in the ab plane": 2.4, "along c": 5.1}, "hole_density_of_states_mass_mₑ": 9.5, "effective_density_of_valence_states_at_300_K_per_cm3": 7.4e+20, "valence_top_at": "near k = (0.33, −0.19, 0.58)", "distance_to_the_next_valence_band_eV": 0.32}, "ground_state": {"method": "r²SCAN", "program": "dft", "energy_above_hull_meV_per_atom": 73, "magnetic_order": "none"}, "run_times": {"this_property": ["r²SCAN single point with band energies, 2 runs (12 atoms, 81 k-points): 6 s (bands at 1 k-point) and 11 s (bands at 68 k-points) on 4 vCPUs (AMD EPYC).", "r²SCAN single point with band energies, 4 runs (12 atoms, 81 k-points): from 11 s (bands at 282 k-points) to 15 s (bands at 320 k-points) on 16 vCPUs (AMD EPYC), summing to 50 s.", "BoltzTraP2, band interpolation and Boltzmann transport (12 atoms, 4 bands, 573 irreducible k-points): 7 s on 4 vCPUs (AMD EPYC).", "Together these used 15 vCPU-minutes."]}}